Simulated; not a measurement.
{"formula": "Ca2CoIrO6", "space_group": "P2_1/c", "property": "surface energy and band edges", "of": {"face": "(0 0 1)", "terminations": ["2 O, with CoIr at 0.38 Å beneath it as cut", "Ca2O2, with 2 O at 1.55 Å beneath it as cut"]}, "method": {"name": "r²SCAN+U (U = 2.3 eV on Co) on a slab", "program": "dft"}, "notes": ["The cut breaks 20.1 Ca–O (2.34 to 2.71 Å), 3.3 Co–O (2.06 Å) and 3.3 Ir–O (1.94 Å) bonds per nm², for the two new faces together.", "The slab's two sides differ, so its energy and stress are their means, and any pair of numbers is in the order of the terminations.", "In the slab, the orbitals that have a U started from the crystal's own filling. The free atoms were slightly shaken. The outer ions' other fillings weren't searched, and one may lie lower.", "The slab is bare and stoichiometric. A learned potential (PET-OMat) chose its cut and starting positions, from which r²SCAN+U relaxed it, with its middle held.", "The values leave out spin–orbit coupling.", "The remaining notes are on the crystal's structure and ground state.", "With spin–orbit coupling a gap in r²SCAN+U is usually too narrow, so it needn't be nearer the real one than the gap without.", "The magnetic orders were compared without spin–orbit coupling, which is strong on Ir, and can change which is lowest.", "r²SCAN+U can choose the wrong magnetic order, or give one to a crystal that really has none."], "caution": "Some of these results are doubtful; see the notes after them.", "values": {"mean_surface_energy_J_per_m2": null, "ionisation_energy_eV": null, "electron_affinity_eV": null}, "structure": {"cell": {"a": 5.358, "b": 5.574, "c": 9.347, "beta": 124.7}, "sites": [["Ca", "4e", 0.2328, 0.0605, 0.7482], ["Co", "2a", 0, 0, 0], ["Ir", "2d", 0.5, 0, 0.5], ["O", "4e", 0.1616, 0.1919, 0.4542], ["O", "4e", 0.2612, 0.7111, 0.4482], ["O", "4e", 0.3517, 0.0298, 0.2575]], "relaxed_in": "r²SCAN+U (U = 2.3 eV on Co)", "starting_structure": "a calculated one from the Materials Project", "slab": {"atoms": 80, "thickness_A": 15.4, "surface_cell": {"a": 7.73, "b": 7.73, "gamma": 92.3}}}, "ground_state": {"method": "r²SCAN+U", "program": "dft", "energy_above_hull_meV_per_atom": 7, "magnetic_order": "antiferromagnetic"}, "notes_on_the_results": {"notes": ["The slab, or the cell that it's set against, may not have kept the crystal's state of spins and orbitals. So its figures are unreliable, and none is given as a value.", "The remaining notes are on the crystal's structure and ground state.", "In its magnetic order, a distortion shifts atoms by up to 0.02 Å, which is averaged out in the structure that is given.", "The ground state's band edges weren't searched for again with spin–orbit coupling, so its gap with that may be too wide.", "The crystal has moments on Ir, which has no U, and in our tests on such compounds the gap in r²SCAN+U was typically a third of HSE06's."], "on_the_method": {"known_error": "None applies, since it gives no value."}}, "run_times": {"this_property": ["The learned potential PET-OMat, first guess at the structure, which DFT may not use (40 atoms): 10 s on 4 vCPUs (AMD EPYC).", "The learned potential PET-OMat, screening and relaxations of candidate slabs, 4 runs: from 1.9 min (at most 96 atoms, 1 face) to 11 min (at most 200 atoms, 9 faces) on 16 vCPUs (AMD EPYC), summing to 19 min.", "r²SCAN+U relaxation in a fixed cell, 13 runs (spin-polarised): from 4.0 min (40 atoms, 63 k-points, 5 steps) to 28 min (80 atoms, 9 k-points, cell with vacuum, 15 steps) on 16 vCPUs (Intel Xeon), summing to 2.5 h.", "r²SCAN+U relaxation in a fixed cell, 2 runs (spin-polarised): 10 min (40 atoms, 441 k-points, 6 steps) and 19 min (120 atoms, 25 k-points, cell with vacuum, 8 steps) on 32 vCPUs (Intel Xeon).", "r²SCAN+U single point, 19 runs (spin-polarised): from 72 s (40 atoms, 63 k-points) to 17 min (120 atoms, 16 k-points, cell with vacuum) on 16 vCPUs (Intel Xeon), summing to 1.9 h.", "r²SCAN+U single point, 2 runs (120 atoms, 49 k-points, spin-polarised, cell with vacuum): 9.0 to 38 min each on 32 vCPUs (Intel Xeon).", "r²SCAN+U single point with band energies, 5 runs (spin-polarised): from 43 s (40 atoms, 16 k-points, bands at 1 k-point) to 25 min (120 atoms, 16 k-points, bands at 20 k-points, cell with vacuum) on 16 vCPUs (Intel Xeon), summing to 62 min.", "HSE06 single point with band energies (40 atoms, 16 k-points, bands at 1 k-point, spin-polarised): 3.4 min on 32 vCPUs (Intel Xeon).", "HSE06 single point, with its SCF unconverged, 4 runs (80 atoms, spin-polarised, cell with vacuum): from 16 min to 43 min (both of those: 9 k-points) on 32 vCPUs (Intel Xeon), summing to 1.8 h.", "HSE06 single point, 2 runs (80 atoms, 4 k-points, spin-polarised, cell with vacuum): 3.8 to 3.9 h each on 32 vCPUs (Intel Xeon).", "HSE06 single point, unfinished, 2 runs (80 atoms, 9 k-points, spin-polarised, cell with vacuum): 6.3 to 8.3 h each on 32 vCPUs (Intel Xeon).", "Together these used 906 vCPU-hours.", "These runs were for 6 cuts of its faces together."]}}